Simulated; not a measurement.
{"material": "Al0.83Sc0.17N with Y on 8.33% of the cation sites, stress-free", "series": ["Wurtzites with 4 Y on cation sites, in a cell of 48 formula units, stress-free: the host changes", "Al0.83Sc0.17N with 4 X on cation sites, in a cell of 48 formula units, stress-free: the element X changes", "Al0.83Sc0.17N with n Y on cation sites, in a cell of 48 formula units, stress-free: the number n changes"], "method": "Plane-wave PAW DFT in our DFT code, with static nuclei, in a neutral periodic cell of 48 formula units, Al36Sc8Y4N48. Structures were searched with the learned potential PET-MAD, which also proposed the steps, and relaxed on r²SCAN+rVV10's forces at the k-point (¼, ¼, ¼). Values in r²SCAN, PBEsol and LDA are each relaxed again in that functional, on its own lattice, and HSE06's are single points on the r²SCAN+rVV10 structures. Energies, gaps and charges are taken on four k-points that include Γ, after a search for lower electronic states, which also tries spin in the main method, and in the others if the gap is narrow. A gap is between the last filled and the first empty level there, a defect's included. The smooth cutoff is centred at 570 eV, or 510 eV in HSE06. The cell's size and c/a are free, and it keeps its hexagonal shape. The cations are in one fixed quasi-random arrangement. Coordinations are Hoppe's effective ones, with their weighted bond lengths. The dopants' and vacancies' sites aren't searched again in the reversed state, so it can differ in energy. Uniform reversal is a climbing elastic band on which the columns of atoms along c are held in step. The atoms are otherwise free. A barrier is its top over the starting state. That top wasn't tested for a second unstable direction, so a lower way may lie beside it. The polarisation is half the charge that a reversal moves along c, by Berry phases. Those phases, and the images' and the reversed state's energies, are at (¼, ¼, ¼). The steepest slope is the field along c at which the band's own path would run downhill throughout. Nothing is relaxed in a field, so it only estimates the intrinsic coercive field. Real films switch by nuclei and moving walls, at lower fields. The free path holds no atoms, and its barrier depends on the cell's size. It was searched with PET-MAD, on which its way between the saddles rests. The other methods have only the saddle that is highest in the main one.", "known_errors": ["The checks against measurements give mean differences, for r²SCAN+rVV10 unless another method is named. Our marks were set beforehand. A value's is in brackets, and changes between compositions or stresses have to be within 50% of their size, with 80% going the right way.", "The polarisation, against the remanent one of AlScN, AlBN, AlYN, AlGdN, GaScN and ZnMgO films: 7% off on 15 values (mark 10%); the changes are 37% off; 6 of 6 go the right way. This met our marks.", "The steepest slope of a uniform reversal's energy against its polarisation, in stress-free cells, against alloy films' coercive fields: 4.0 times as large on 9 values (mark 50%). This missed our marks. In clamped AlScN it's 6 times. Films switch by nuclei and moving walls.", "That slope's relative changes, against those of coercive fields: the changes are 39% off; 12 of 14 go the right way. This met our marks.", "Barriers have no measured values. Other dopants weren't checked, nor the effects of vacancies.", "VASP's r²SCAN+rVV10 differs by 1% on 6 barriers (of 228 meV per formula unit on average).", "In undoped crystals, on 24 barriers (of 409 meV per formula unit on average), the differences from the RPA are 3% for r²SCAN+rVV10, 4% for r²SCAN, 8% for PBEsol, 4% for LDA and 2% for HSE06.", "The free path is searched twice, the second time harder, and the lower sound one is kept. ", "Our DFT code warns that the Berry phases' mesh is coarse, but 2×2×4 k-points changed 7 polarisations by 0.2% at most.", "Another quasi-random arrangement of the dopants changed 12 uniform barriers by 4% on average, and 19 meV per formula unit at most."], "starting_state": {"r²SCAN+rVV10": {"a_A": 3.245, "c_A": 5.033, "c_over_a": 1.551, "mean_u": 0.3912, "least_and_most_buckling_of_a_column_A": [0.29, 0.65], "volume_per_cation_site_A3": 22.95, "by_element": {"Al": {"coordination": 4.0, "bond_A": 1.908, "bader_charge_e": 2.49}, "Y": {"coordination": 4.1, "bond_A": 2.195, "bader_charge_e": 1.96}, "Sc": {"coordination": 3.9, "bond_A": 2.075, "bader_charge_e": 1.88}, "N": {"coordination": 3.7, "bond_A": 1.936, "bader_charge_e": -2.35}}}, "gap_eV": {"r²SCAN+rVV10": 3.84, "HSE06": 4.69}}, "uniform_reversal": {"by the layered hexagonal structure": {"motion": "Each buckled layer flattens, and buckles the other way.", "barrier_meV_per_formula_unit": {"r²SCAN+rVV10": 153.4, "r²SCAN": 163.1, "PBEsol": 114.7, "LDA": 110.9, "HSE06": 149.2}, "polarisation_uC_per_cm2": {"r²SCAN+rVV10": 114.9, "r²SCAN": 115.1, "PBEsol": 113.5, "LDA": 114.7}, "steepest_slope_as_a_field_there_and_back_MV_per_cm": {"r²SCAN+rVV10": [20.0, 19.9], "r²SCAN": [21.1, 20.9], "PBEsol": [15.9, 15.8], "LDA": [15.8, 15.7]}, "reversed_state's_energy_meV_per_formula_unit": {"r²SCAN+rVV10": 4.1, "r²SCAN": 4.0, "PBEsol": 3.5, "LDA": 3.7}, "r²SCAN+rVV10": {"anions'_mean_travel_against_the_cations_A": 1.097, "effective_charge_of_an_anion_over_that_travel_e": -3.0, "images": {"charge_switched_uC_per_cm2": [0.0, 7.4, 17.9, 33.4, 55.8, 87.2, 130.4, 156.6, 180.6, 199.4, 212.6, 222.4, 229.7], "energy_meV_per_formula_unit": [0.0, 9.2, 36.7, 79.9, 125.0, 150.0, 152.9, 145.9, 117.4, 75.6, 38.5, 13.2, 4.1], "largest_force_left_eV_per_A": 0.04}}, "top": {"r²SCAN+rVV10": {"a_A": 3.411, "c_A": 4.337, "c_over_a": 1.271, "mean_u": 0.5137, "least_and_most_buckling_of_a_column_A": [-0.07, -0.03], "volume_per_cation_site_A3": 21.85, "by_element": {"Al": {"coordination": 4.4, "bond_A": 1.966, "bader_charge_e": 2.51}, "Y": {"coordination": 4.9, "bond_A": 2.211, "bader_charge_e": 1.95}, "Sc": {"coordination": 4.8, "bond_A": 2.104, "bader_charge_e": 1.88}, "N": {"coordination": 4.3, "bond_A": 1.997, "bader_charge_e": -2.36}}}, "gap_eV": {"r²SCAN+rVV10": 2.22, "HSE06": 3.02}}}}, "lowest_free_path_found": {"search": "PET-MAD relaxed 10 paths, towards 1 reversed state. The one that was kept, by its r²SCAN+rVV10 top, began as the route by the layered hexagonal structure, taken by single columns. It has 19 high summits in PET-MAD, of which r²SCAN+rVV10 refined 2.", "barrier_meV_per_formula_unit": {"r²SCAN+rVV10": 62.6, "r²SCAN": 59.5, "PBEsol": 61.4, "LDA": 64.2, "HSE06": 58.7}, "r²SCAN+rVV10": {"barrier_eV_per_cell": 3.0, "barrier_over_the_lowest_uniform_one": 0.41, "columns_at_the_top": {"under a fifth of the way": 13, "on their way": 1, "over four fifths of the way": 10}}, "top": {"r²SCAN+rVV10": {"a_A": 3.258, "c_A": 5.07, "c_over_a": 1.556, "mean_u": 0.4837, "least_and_most_buckling_of_a_column_A": [-0.66, 0.66], "volume_per_cation_site_A3": 23.3, "by_element": {"Al": {"coordination": 3.9, "bond_A": 1.902, "bader_charge_e": 2.49}, "Y": {"coordination": 4.1, "bond_A": 2.21, "bader_charge_e": 1.97}, "Sc": {"coordination": 3.9, "bond_A": 2.079, "bader_charge_e": 1.89}, "N": {"coordination": 3.7, "bond_A": 1.93, "bader_charge_e": -2.35}}}, "gap_eV": {"r²SCAN+rVV10": 3.33, "HSE06": 4.09}}}, "changes": {"from": "AlN with Sc on 16.7% of the cation sites, stress-free", "the barrier to uniform reversal by the layered hexagonal structure, in meV per formula unit": {"r²SCAN+rVV10": 4.0, "r²SCAN": 4.4, "PBEsol": -1.3, "LDA": -0.8, "HSE06": 2.3, "methods_agree_on_the_sign": "too close to tell"}, "the barrier on the lowest free path found, in meV per formula unit": {"r²SCAN+rVV10": -14.2, "r²SCAN": -14.5, "PBEsol": -12.4, "LDA": -12.2, "HSE06": -15.0, "methods_agree_on_the_sign": "yes"}, "the polarisation that reverses by the layered hexagonal structure, in μC/cm²": {"r²SCAN+rVV10": -8.5, "r²SCAN": -8.4, "PBEsol": -8.8, "LDA": -9.1, "methods_agree_on_the_sign": "yes"}}, "r²SCAN+rVV10_structure_at_the_top_by_the_layered_hexagonal_structure": {"cell_A": [[10.234, 0.0, 0.0], [0.0, 11.817, 0.0], [0.0, 0.0, 8.673]], "fractional_positions": {"Al": "0.0030 0.9985 0.9696; 0.1656 0.2375 0.9794; 0.0011 0.1582 0.2204; 0.1676 0.4048 0.2166; 0.9989 0.9980 0.4687; 0.1643 0.2410 0.4592; 0.0014 0.1523 0.7182; 0.0042 0.4984 0.9763; 0.1657 0.7586 0.9606; 0.1675 0.9258 0.2156; 0.0008 0.4990 0.4619; 0.1653 0.7580 0.4774; 0.9976 0.6755 0.7187; 0.1627 0.9216 0.7227; 0.3302 0.0002 0.9676; 0.4982 0.2428 0.9711; 0.3352 0.1655 0.2150; 0.4960 0.4056 0.2208; 0.5015 0.2434 0.4667; 0.3336 0.1587 0.7238; 0.3305 0.4946 0.9749; 0.4996 0.7625 0.9638; 0.4978 0.9263 0.2203; 0.5011 0.7606 0.4747; 0.5025 0.9233 0.7178; 0.8385 0.2386 0.9709; 0.6656 0.1642 0.2236; 0.6695 0.0004 0.4676; 0.8357 0.2358 0.4673; 0.6670 0.1582 0.7149; 0.8347 0.7614 0.9583; 0.8352 0.9269 0.2235; 0.6628 0.5031 0.4646; 0.8327 0.7601 0.4803; 0.6672 0.6807 0.7116; 0.8350 0.9225 0.7149", "Y": "0.1623 0.4041 0.7234; 0.0002 0.6743 0.2207; 0.8327 0.4109 0.7166; 0.6620 0.5086 0.9746", "Sc": "0.3312 0.0012 0.4721; 0.5005 0.4076 0.7168; 0.3356 0.6735 0.2170; 0.3324 0.4975 0.4613; 0.3351 0.6738 0.7218; 0.6680 0.0003 0.9724; 0.8354 0.4029 0.2239; 0.6637 0.6821 0.2297", "N": "0.0024 0.9990 0.2269; 0.1670 0.2398 0.2202; 0.0030 0.1602 0.4717; 0.1551 0.4039 0.4614; 0.9991 0.9955 0.7265; 0.1650 0.2195 0.7330; 0.0002 0.1595 0.9818; 0.1662 0.4090 0.9889; 0.0114 0.4889 0.2244; 0.1760 0.7714 0.2249; 0.0010 0.6689 0.4883; 0.1551 0.9162 0.4798; 0.0001 0.5192 0.7303; 0.1569 0.7619 0.7291; 0.9968 0.6718 0.9617; 0.1667 0.9216 0.9730; 0.3320 0.0046 0.2213; 0.5005 0.2426 0.2270; 0.3327 0.1767 0.4758; 0.5079 0.4056 0.4691; 0.3333 0.9968 0.7304; 0.5010 0.2302 0.7266; 0.3344 0.1629 0.9782; 0.4836 0.4027 0.9828; 0.3323 0.4882 0.2199; 0.4971 0.7705 0.2302; 0.3332 0.6793 0.4765; 0.5105 0.9200 0.4768; 0.3385 0.5014 0.7317; 0.5097 0.7648 0.7234; 0.3354 0.6688 0.9736; 0.4878 0.9197 0.9767; 0.6660 0.0028 0.2306; 0.8349 0.2285 0.2322; 0.6660 0.1637 0.4743; 0.8351 0.4121 0.4662; 0.6682 0.9984 0.7213; 0.8364 0.2226 0.7219; 0.6677 0.1762 0.9789; 0.8499 0.4024 0.9816; 0.6542 0.4984 0.2387; 0.8265 0.7733 0.2367; 0.6656 0.6744 0.4812; 0.8341 0.9246 0.4782; 0.6574 0.5191 0.7121; 0.8329 0.7599 0.7168; 0.6674 0.6955 0.9700; 0.8466 0.9179 0.9762"}}, "run_times": ["one route's r²SCAN+rVV10 relaxations and elastic bands in our DFT code, with starts and steps from PET-MAD (96 atoms): 762 s on 8 vCPUs (AMD EPYC).", "a search for paths with PET-MAD, and its r²SCAN+rVV10 saddles in our DFT code, 2 runs (96 atoms): 2,478 to 4,305 s each on 16 vCPUs (AMD EPYC, Intel Xeon).", "r²SCAN+rVV10 single points in our DFT code, with a search for lower electronic states and Bader charges (96 atoms): 418 s on 16 vCPUs (AMD EPYC).", "the phases, bands and saddle relaxed again in r²SCAN, in our DFT code, with steps from PET-MAD (96 atoms): 448 s on 8 vCPUs (AMD EPYC).", "r²SCAN single points in our DFT code, with a search for lower electronic states (96 atoms): 204 s on 16 vCPUs (AMD EPYC).", "the phases, bands and saddle relaxed again in PBEsol, in our DFT code, with steps from PET-MAD (96 atoms): 468 s on 8 vCPUs (AMD EPYC).", "PBEsol single points in our DFT code, with a search for lower electronic states (96 atoms): 53 s on 16 vCPUs (AMD EPYC).", "the phases, bands and saddle relaxed again in LDA, in our DFT code, with steps from PET-MAD (96 atoms): 591 s on 8 vCPUs (AMD EPYC).", "LDA single points in our DFT code, with a search for lower electronic states (96 atoms): 47 s on 16 vCPUs (AMD EPYC).", "HSE06 single points in our DFT code, with a search for lower electronic states (96 atoms): 50 s on one H200.", "r²SCAN+rVV10 single points in our DFT code, with a search for lower electronic states and Berry phases (96 atoms): 456 s on 16 vCPUs (Intel Xeon).", "r²SCAN single points in our DFT code, with a search for lower electronic states and Berry phases (96 atoms): 244 s on 16 vCPUs (AMD EPYC).", "PBEsol single points in our DFT code, with a search for lower electronic states and Berry phases (96 atoms): 71 s on 16 vCPUs (AMD EPYC).", "LDA single points in our DFT code, with a search for lower electronic states and Berry phases (96 atoms): 68 s on 16 vCPUs (AMD EPYC)."]}